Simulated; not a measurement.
{"formula": "Sc3Zn4Ga2", "space_group": "C2/m", "property": "relaxed structure and formation energy", "method": {"name": "r²SCAN", "program": "dft", "known_error": "On alloys and other crystals with few anions or none in our tests, it missed measured formation enthalpies by 0.05 eV per atom and volumes by 1.5% on average. Its competing phases and elements may have used any of our builds. Put on one zero, their energies agreed within 0.13 meV per atom in nine of ten, but about one magnetic run in fifty ended in another state."}, "notes": ["A learned potential took the relaxation's first steps, and DFT finished it. No distortion of lower symmetry was looked for, except any that an order of spins or orbitals brings, so the crystal may be unstable against one.", "The hull is built from a list of measured and predicted phases of these elements, in the same method. Most of those were relaxed by a learned potential and then loosely by DFT, which in a few left the potential's cell as it was.", "In our tests the cohesive energies of 22 transition metals missed by 0.4 eV per atom on average, and a compound carries its elements' errors in proportion.", "The states at the Fermi level are averaged over about 0.1 eV.", "A label such as Sc1 counts that element's sites, in the structure's order.", "The formation energy is relative to hcp Sc (ferromagnetic in r²SCAN, unlike the real metal; the moments lower that metal by about 40 meV per Sc atom), hcp Zn and α-Ga.", "Our list of phases has no other structure of this formula, so none was compared."], "caution": "Some of these results are doubtful; see the notes after them.", "structure": {"cell": {"a": 9.845, "b": 4.294, "c": 8.126, "beta": 115.61}, "sites": [["Sc", "2a", 0, 0, 0], ["Sc", "4i", 0.3334, 0, 0.3306], ["Zn", "4i", 0.0653, 0, 0.4006], ["Zn", "4i", 0.2868, 0, 0.9566], ["Ga", "4i", 0.3903, 0, 0.725]], "relaxed_in": "r²SCAN", "before_relaxation": {"source": "a calculated one from the Alexandria database", "space_group": "C2/m", "cell": {"a": 9.91, "b": 4.349, "c": 8.194, "beta": 116.22}, "sites": [["Sc", "2a", 0, 0, 0], ["Sc", "4i", 0.3335, 0, 0.33], ["Zn", "4i", 0.068, 0, 0.4032], ["Zn", "4i", 0.2886, 0, 0.9584], ["Ga", "4i", 0.3911, 0, 0.7254]]}}, "values": {"formation_energy_eV_per_atom": -0.527, "energy_above_hull_meV_per_atom": 20, "cohesive_energy_eV_per_atom": 3.15, "band_gap_eV": 0.0, "states_at_fermi_level_per_eV_per_atom": 0.46, "unenhanced_sommerfeld_coefficient_mJ_per_K2_per_mol_of_atoms": 1.09, "density_g_per_cm3": 5.75, "volume_Å3_per_atom": 17.21, "magnetic_order": "ferromagnetic", "kind_of_order_is_decided_in_this_method": true, "net_moment_μB_per_formula_unit": 0.94, "dimensions_of_bonding": 3, "is_polar": false, "nearest_neighbours_Å": {"Zn–Zn": 2.46, "Zn–Ga": 2.5, "Sc–Zn": 2.87}, "neighbours": {"Sc1": "8 Zn (4 at 2.92, 2 at 2.99 and 2 at 3.03 Å), 4 Ga at 2.95 Å and 2 Sc at 3.22 Å", "Sc2": "8 Zn at 2.87 to 3.01 Å, 4 Ga (1 at 2.94, 2 at 2.97 and 1 at 3.00 Å) and 2 Sc at 3.22 and 3.25 Å", "Zn1": "1 Zn at 2.46 Å, 3 Ga (2 at 2.50 and 1 at 3.15 Å) and 6 Sc at 2.91 to 3.03 Å", "Zn2": "2 Zn at 2.46 Å, 2 Ga at 2.50 and 3.11 Å and 6 Sc at 2.87 to 3.01 Å", "Ga": "5 Zn (3 at 2.50, 1 at 3.11 and 1 at 3.15 Å) and 6 Sc at 2.94 to 3.00 Å"}, "lowest_mixture_of_other_formulas": [{"formula": "ScZnGa", "space_group": "P6_3mc", "share_of_atoms": 0.667, "formation_energy_eV_per_atom": -0.617, "structure_is_from": "our own calculations"}, {"formula": "ScZn2", "space_group": "P6/mmm", "share_of_atoms": 0.333, "formation_energy_eV_per_atom": -0.407, "structure_is_by_analogy": true}], "energy_above_that_mixture_meV_per_atom": 20}, "notes_on_the_results": {"notes": ["The relaxed crystal is itself among the listed phases, one from Alexandria.", "DFT often gives a metal weak moments that the real one lacks, so this one's may not be real."]}, "run_times": {"relaxation_and_ground_state": ["The learned potential PET-MAD, first guess at the structure, which DFT may not use (9 atoms): 9 s on 4 vCPUs (AMD EPYC).", "r²SCAN single point, 2 runs (9 atoms): 12 s (240 k-points, light settings) and 20 s (72 k-points, spin-polarised) on 4 vCPUs (AMD EPYC).", "r²SCAN single point, 18 runs: from 9 s (9 atoms, 240 k-points, spin-polarised, light settings) to 2.0 min (36 atoms, 60 k-points, spin-polarised, light settings) on 16 vCPUs, summing to 6.0 min.", "r²SCAN relaxation, 2 runs (9 atoms): 20 s (576 k-points, 5 steps) and 24 s (240 k-points, spin-polarised, 6 steps) on 16 vCPUs (AMD EPYC).", "r²SCAN single point with band energies (9 atoms, 576 k-points, bands at 414 k-points, spin-polarised): 54 s on 16 vCPUs (AMD EPYC).", "Together these used 2.1 vCPU-hours."]}}